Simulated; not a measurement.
{"formula": "Rb5Np2F12", "space_group": "P-1", "property": "Bader charges", "method": {"name": "r²SCAN+U (U = 1 eV on Np), with Bader's analysis of the density", "program": "our DFT code", "known_error": "In our tests on over 100 crystals, our DFT code's and VASP's mean charges of an element differed by 0.01 e in the median, and by about 0.3 e at most, in perchlorates, where our DFT code's match a calculation with all the electrons."}, "notes": ["A Bader charge is not an oxidation state: in a salt it's usually smaller, and in an alloy it also counts how the atoms share the space.", "Our own script averages the atoms' charges, and gives any maximum of the density on a bond between two like atoms of a non-metal or metalloid to those atoms.", "Electrons between the atoms, as in an electride, count as an atom's unless the density has a maximum there.", "The values leave out spin–orbit coupling.", "The remaining notes are on the crystal's structure and ground state.", "The ground state's moments on neptunium are the spins alone, without the orbital moments that spin–orbit coupling brings. The real moments on neptunium, and their order, may be quite different, or they may vanish.", "An order of f orbitals can distort a crystal far more here than it really does.", "r²SCAN+U can choose the wrong magnetic order, or give one to a crystal that really has none."], "caution": "The crystal's structure or ground state is in some doubt; see the notes after the results.", "structure": {"cell": {"a": 6.919, "b": 7.725, "c": 8.239, "alpha": 63.21, "beta": 86.56, "gamma": 77.14}, "sites": [["Rb", "1a", 0, 0, 0], ["Rb", "2i", 0.02, 0.7118, 0.5848], ["Rb", "2i", 0.4955, 0.5085, 0.2375], ["Np", "2i", 0.492, 0.0019, 0.2504], ["F", "2i", 0.2624, 0.8136, 0.2911], ["F", "2i", 0.2715, 0.2864, 0.1903], ["F", "2i", 0.3084, 0.3105, 0.574], ["F", "2i", 0.3099, 0.7816, 0.8995], ["F", "2i", 0.3325, 0.9416, 0.538], ["F", "2i", 0.3486, 0.1392, 0.9436]], "relaxed_in": "r²SCAN+U (U = 1 eV on Np)", "starting_structure": "a calculated one from the Alexandria database"}, "values": {"mean_charges_e": {"Rb": 0.91, "Np": 2.61, "F": -0.81}, "mean_basin_volumes_Å3": {"Rb": 26.1, "Np": 16.6, "F": 16.2}}, "ground_state": {"method": "r²SCAN+U", "program": "our DFT code", "energy_above_hull_meV_per_atom": 49, "magnetic_order": "ferromagnetic", "kind_of_order_is_decided_in_this_method": false}, "notes_on_the_results": {"notes": ["The basins leave out 7% of the cell, where the density is under 0.001 electrons per bohr³.", "The remaining notes are on the crystal's structure and ground state.", "The crystal's relaxation moved far from the starting structure.", "The crystal's relaxation began in space group C2/m with 19 atoms in the primitive cell, and didn't keep that symmetry.", "The magnetic order is undecided, since the lowest states are too close to rank with confidence.", "The crystal comes out as a metal with its U, which suits insulators: a U favours moments, and an order of charges or orbitals that would open a gap can be missed."]}, "run_times": {"this_property": ["Our DFT code, r²SCAN+U single point with Bader charges (19 atoms, 280 k-points, spin-polarised): 4.6 min on 16 vCPUs (Intel Xeon)."]}}